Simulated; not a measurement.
{"formula": "Fe2VCl8", "space_group": "C2/m", "property": "orbital make-up of the electronic states", "method": {"name": "r²SCAN+U+rVV10 (U = 2.5 eV on Fe and 1 eV on V), with Löwdin's projections of the states", "program": "our DFT code", "known_error": "In our tests on eleven compounds of Cr to Ni, VASP's U, which acts on other orbitals than our DFT code's, gave the d states 1 to 9 points more of the valence edge, in one made the lowest empty state another band's, and moved the d states' centre up by up to 0.4 eV and the anion's p down by up to 0.6 in the five where those were compared, while another choice of orbitals often changes a share by 10 to 60% of itself."}, "notes": ["Our DFT code projects the states on free atoms' orbitals, made orthogonal by Löwdin's method, and our own script averages over energy, so counts and shares are approximate.", "A shell's centre is the mean energy of the middle 80% of its filled states, over all its element's atoms, and its marks are the means around their 10% and 90% points. Its count includes its share of the bonds, so a formally empty shell has one too.", "Energies are from the valence-band top, and states are counted down to −12 eV, or −17 for V 3d and Cl 3p. A shell may have gaps between its marks, so its centre is a mean and needn't be a level. Weight in a distant band can pull a mark far out, and the centre too.", "The U lowers the filled states of the shell that it acts on and raises the empty ones, so these figures depend on its size.", "The shares of the highest filled and the lowest empty state are means over any states that are degenerate with them. Those within 0.3 eV can differ, since a flatter band nearby can outweigh that state.", "The rest of the states lies in shells that aren't named, such as most elements' outer s, or in no orbital, as between the atoms. Most metals' empty p shells aren't projected on, so their neighbours' counts and shares take in part of that weight.", "The remaining notes are on the crystal's structure and ground state.", "In our tests on five chlorides and bromides, the gap in r²SCAN with a U was up to 1.5 eV too narrow.", "r²SCAN+U+rVV10 can choose the wrong magnetic order, or give one to a crystal that really has none."], "caution": "The crystal's structure or ground state is in some doubt; see the notes after the results.", "values": {"filled_shells": {"Fe 3d": {"electrons_per_atom": 5.9, "centre_eV": -6.37, "lower_mark_eV": -7.2, "upper_mark_eV": -2.5}, "V 3d": {"electrons_per_atom": 3.6, "centre_eV": -1.28, "lower_mark_eV": -4.6, "upper_mark_eV": -0.1}, "Cl 3p": {"electrons_per_atom": 5.5, "centre_eV": -3.1, "lower_mark_eV": -4.9, "upper_mark_eV": -1.7}}, "shares_within_0.3_eV_of_the_valence_band_top_percent": {"V 3d": 78, "Cl 3p": 16, "Fe 3d": 5, "the rest": 1}, "shares_within_0.3_eV_of_the_conduction_band_bottom_percent": {"Fe 3d": 74, "Cl 3p": 15, "V 3d": 9, "the rest": 2}, "shares_of_the_highest_filled_state_percent": {"V 3d": 76, "Cl 3p": 23, "Fe 3d": 1, "the rest": 1}, "shares_of_the_lowest_empty_state_percent": {"Fe 3d": 78, "Cl 3p": 19, "the rest": 3}}, "structure": {"cell": {"a": 12.628, "b": 7.36, "c": 5.892, "beta": 92.38}, "sites": [["Fe", "4i", 0.1695, 0, 0.6233], ["V", "2a", 0, 0, 0], ["Cl", "4i", 0.1641, 0, 0.2418], ["Cl", "4i", 0.3348, 0, 0.7269], ["Cl", "8j", 0.0796, 0.2344, 0.7653]], "relaxed_in": "r²SCAN+U+rVV10 (U = 2.5 eV on Fe and 1 eV on V)", "starting_structure": "a calculated one from the Alexandria database"}, "ground_state": {"method": "r²SCAN+U+rVV10", "program": "our DFT code", "energy_above_hull_meV_per_atom": 87, "magnetic_order": "antiferromagnetic"}, "notes_on_the_results": {"notes": ["The remaining notes are on the crystal's structure and ground state.", "The crystal's relaxation moved far from the starting structure."]}, "run_times": {"this_property": ["Our DFT code, r²SCAN+U+rVV10 single point with density of states (22 atoms, 60 k-points, 400-point k-mesh for the density of states, spin-polarised): 2.3 min on 16 vCPUs (Intel Xeon)."]}}